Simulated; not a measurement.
{"formula": "Tb5CoSb2", "space_group": "Pnma", "property": "altermagnetism and spin splitting", "method": {"name": "r²SCAN+rVV10", "program": "our DFT code", "known_error": "Its classing of a given order agreed with a second analysis for all 137 antiferromagnets in our tests, so it is as sure as the calculated order and structure."}, "notes": ["The class leaves out the moments of the 4f electrons that are held in the core, and so holds only while those have no order of their own.", "The values leave out spin–orbit coupling.", "The remaining notes are on the crystal's structure and ground state.", "Tb is calculated as trivalent, with its 4f electrons held in the core, so their moment and levels are left out. Its PAW file is pslibrary's, regenerated with an added f projector that was set by agreement with VASP.", "r²SCAN+rVV10 can give a metal moments that are too large, or that the real one lacks, and can choose the wrong order."], "structure": {"cell": {"a": 12.129, "b": 8.737, "c": 7.872}, "sites": [["Tb", "4c", 0.0021, 0.25, 0.0447], ["Tb", "4c", 0.1956, 0.25, 0.6249], ["Tb", "4c", 0.2964, 0.25, 0.1549], ["Tb", "8d", 0.0645, 0.535, 0.3208], ["Co", "4c", 0.0106, 0.25, 0.4346], ["Sb", "8d", 0.1729, 0.0075, 0.9288]], "relaxed_in": "r²SCAN+rVV10", "starting_structure": "a calculated one from the Materials Project"}, "values": {"is_altermagnet_without_4f_moments": false, "largest_spin_moment_within_a_sphere_without_4f_moments_μB": 0.78, "best_other_order_less_best_altermagnet_meV_per_magnetic_atom": -13}, "ground_state": {"method": "r²SCAN+rVV10", "program": "our DFT code", "energy_above_hull_meV_per_atom": 0, "magnetic_order_without_4f_moments": "antiferromagnetic"}, "notes_on_the_results": {"notes": ["In the calculated order, spins are opposed in all of the Co–Co pairs at 4.50 Å. The real crystal's pattern can be another.", "It isn't an altermagnet, since an inversion takes one spin's atoms to the other's, which makes the two spins' bands the same at every k-point. Of the orders that were searched, the best altermagnet lies 13 meV per Co higher. That compares the best order of each sort on the structure and k-points of the search's rougher runs, and so leaves out what each gains by relaxing."]}}